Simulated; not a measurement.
{"material": "amorphous SiO₂/largely crystalline HfO₂ with an oxide layer of 50% Ca and 50% Mg", "family": "dipole layers between amorphous silica and largely crystalline hafnia", "design": {"dopant": "Mg", "codopant": "Ca", "share": 50}, "added_cations_1e14_per_cm2": {"Ca": 3.63, "Mg": 3.63}, "method": "Learned potentials made this structure. NEP89 quenched the two films, and PET-MAD relaxed them, and then, with every mass set to 25 u, melted the middle of the stack at 5000 K, held it at 3200 K for 4.5 ps, cooled it to 1400 K in 9 ps and then to 100 K, and relaxed it. r²SCAN at 500 eV (PAW, Γ point, dipole correction) then relaxed it for up to 12 steps, towards 0.12 eV/Å. Atoms tagged 0 stayed where the potentials put them, and those tagged 2 moved as one body. The undoped stacks' and crystalline oxides' values were calculated beforehand in the DFT code, with the same PAW files. A threshold shift is the vacuum step of a blank, which is the same stack with a layer of HfO₂, less this stack's.", "check_against_measurements": "This method missed its check: for six elements, differences between mean shifts were 0.32 V off, where 0.25 was allowed and predicting no change gives 0.44. That supports a large change's direction, and not its size. The other quantities are unchecked. No measured shift was compared for Ca.", "limits": "There is no silicon channel, gate metal or fixed charge, and the layer was put at the interface by hand. The potentials have no explicit long-range electrostatics. PET-MAD's energies favour large dipoles more than r²SCAN's do, so it probably exaggerates differences between layers. The slab's free faces can set its gap. The melt's height is fixed by an assumed volume for each oxide, which the added thickness mostly repeats.", "note": "This is one small glass. Its step scatters from glass to glass by 0.6 to 1.2 V, depending on the layer, so only the mean of many is a prediction. A state's shares are as the DFT code divides it among the atoms, and another division would give other shares.", "zero_of_the_shifts": "The blank only adds HfO₂ to HfO₂, which should shift nothing, yet its vacuum step lies 0.26 ± 0.05 V from that of the stack with no layer, for an unknown cause. So the zero of these shifts is unsure by about that much, and those from the blank were mostly more negative than the measured ones.", "threshold_shift_of_all_cells_V": {"mean": -0.598, "standard_error": 0.076, "cells": 128, "mean_from_the_stack_with_no_layer": -0.333}, "r2SCAN": {"vacuum_step_hafnia_less_silica_eV": -1.188, "slab_gap_eV": 3.786, "highest_filled_state_shares": {"O": 0.93, "Si": 0.05, "Hf": 0.0, "Mg": 0.0, "Ca": 0.02}, "lowest_empty_state_shares": {"O": 0.39, "Si": 0.0, "Hf": 0.61, "Mg": 0.0, "Ca": 0.0}, "threshold_shift_V": -0.74, "largest_force_left_eV_per_angstrom": 0.183, "dopants": {"Ca": {"effective_coordination_number": 4.3, "oxygen_bond_angstrom": 2.305, "share_of_its_oxygens_on_Si": 0.67, "share_of_its_oxygens_on_Hf": 0.5}, "Mg": {"effective_coordination_number": 3.98, "oxygen_bond_angstrom": 1.958, "share_of_its_oxygens_on_Si": 0.38, "share_of_its_oxygens_on_Hf": 0.62}}, "Si_O_Si_bridges": 39, "oxygens_on_one_Si": 18, "O_O_bonds": 0}, "structure_from_the_learned_potentials": {"cell_angstrom": [10.5, 10.5, 28.0], "elements": "O O O O Si O O Si Si Si O O Si O O O O Si Si O O O O O Si Si O Si O O O O O Si Si Si O Si Si Si Si O O O O O O Si O O O O O O O O O O Si Si Si O O Si O O Si O O O Si O O O O O Hf O O Hf O O O O Hf O O O O O O O Hf O Hf O Hf O O Hf O O Hf Hf Hf Hf O Hf Hf O O Hf O O Hf O O O O O O Hf Hf O Hf O O O O O Hf Hf Hf O O Hf O Hf O O Hf O O O Mg O Mg O Mg O Ca O Ca O Ca O O O Mg Ca", "tags": "1011010000011000100100010110010101111111100011011001010111101110100100012111122221221221111122111222111211122112121221212111211212122222122112221111111111111111", "positions_angstrom": [[1.652, 5.772, 13.574], [8.428, 9.501, 7.339], [1.263, 2.739, 9.489], [3.532, 7.598, 15.294], [6.46, 1.243, 5.863], [8.261, 4.268, 15.415], [7.334, 5.438, 5.58], [0.918, 10.482, 6.377], [5.293, 10.36, 8.107], [8.407, 6.592, 6.038], [3.147, 2.494, 5.946], [10.484, 5.086, 10.197], [5.964, 9.098, 10.511], [2.041, 4.934, 5.916], [6.105, 4.55, 7.829], [6.341, 0.931, 7.455], [5.417, 10.421, 9.722], [0.314, 2.493, 8.19], [7.405, 8.448, 8.035], [1.755, 9.771, 10.104], [0.814, 1.424, 7.099], [8.409, 8.034, 5.208], [5.873, 8.886, 7.646], [4.876, 5.424, 9.795], [0.693, 5.272, 6.784], [4.088, 0.826, 13.286], [5.774, 0.924, 12.881], [3.574, 0.929, 5.991], [9.287, 2.164, 8.583], [5.006, 2.741, 9.589], [3.861, 0.274, 7.467], [3.239, 0.413, 11.926], [2.281, 0.068, 5.479], [0.423, 9.425, 9.221], [0.202, 5.854, 14.21], [3.168, 9.137, 15.327], [6.988, 5.19, 13.204], [0.751, 6.42, 9.594], [9.068, 1.507, 10.112], [8.243, 4.256, 13.835], [2.012, 9.749, 11.747], [7.872, 6.982, 7.53], [10.147, 10.115, 5.428], [5.003, 0.852, 5.193], [6.398, 9.014, 12.05], [10.453, 7.877, 9.572], [0.218, 3.897, 7.448], [6.765, 2.13, 12.221], [3.546, 2.153, 13.877], [9.927, 5.966, 6.013], [1.153, 6.205, 8.011], [4.857, 7.979, 10.31], [7.592, 0.254, 5.202], [2.518, 8.432, 12.403], [3.555, 4.084, 7.956], [7.58, 1.494, 10.902], [4.568, 5.777, 12.438], [5.586, 3.313, 12.216], [0.557, 3.627, 10.795], [6.264, 4.364, 6.198], [5.408, 4.662, 13.19], [9.773, 0.014, 9.782], [2.136, 6.551, 10.367], [4.898, 4.13, 8.87], [9.832, 2.578, 11.089], [6.743, 2.852, 5.748], [3.355, 4.049, 6.331], [1.725, 3.66, 11.842], [0.94, 9.397, 7.581], [4.732, 4.597, 5.642], [8.635, 9.6, 5.73], [7.325, 8.495, 9.674], [4.783, 9.385, 20.992], [7.897, 2.757, 13.208], [8.739, 7.619, 19.279], [5.832, 2.661, 17.722], [9.654, 4.198, 17.01], [7.552, 0.639, 22.752], [2.254, 9.383, 20.786], [1.012, 2.385, 22.374], [7.551, 7.641, 22.763], [6.167, 7.712, 14.892], [7.551, 4.134, 22.758], [5.108, 4.139, 22.8], [6.424, 9.55, 14.084], [5.108, 7.633, 22.803], [4.787, 2.387, 20.987], [5.837, 5.439, 17.466], [8.832, 0.665, 19.154], [8.328, 4.156, 18.99], [3.61, 9.723, 16.831], [8.354, 9.42, 14.191], [6.256, 2.386, 22.38], [10.03, 9.385, 20.995], [4.964, 0.874, 17.186], [1.176, 0.33, 18.32], [7.47, 2.241, 18.688], [5.109, 0.638, 22.803], [7.502, 5.894, 20.803], [6.255, 9.385, 22.384], [3.238, 4.076, 19.123], [3.58, 7.613, 19.189], [10.012, 0.78, 17.206], [1.006, 5.886, 22.376], [2.209, 2.21, 18.578], [2.553, 9.315, 18.612], [0.564, 2.702, 17.556], [3.668, 7.636, 21.272], [6.251, 5.886, 22.384], [3.392, 2.307, 16.98], [10.234, 0.695, 15.29], [8.915, 7.637, 21.285], [1.388, 7.852, 17.989], [7.501, 9.387, 20.799], [4.935, 6.354, 15.86], [4.785, 5.888, 20.984], [10.364, 4.139, 22.805], [8.644, 2.288, 17.101], [2.305, 7.639, 22.75], [6.083, 0.236, 15.699], [10.031, 5.889, 20.991], [2.342, 5.984, 18.532], [7.692, 9.346, 18.637], [3.606, 0.656, 19.105], [3.671, 4.137, 21.268], [9.111, 9.347, 17.195], [6.628, 7.885, 17.832], [2.258, 2.388, 20.786], [0.368, 4.862, 15.525], [2.305, 4.133, 22.743], [10.419, 9.589, 14.182], [3.673, 0.636, 21.269], [8.919, 4.138, 21.283], [10.364, 0.637, 22.803], [10.034, 2.389, 20.991], [1.01, 9.383, 22.376], [10.168, 7.375, 14.518], [8.922, 0.637, 21.28], [2.304, 0.634, 22.74], [3.298, 5.46, 16.84], [7.327, 6.092, 18.608], [2.255, 5.892, 20.79], [10.362, 7.634, 22.807], [7.507, 2.392, 20.797], [4.469, 3.972, 17.528], [9.564, 5.036, 13.268], [3.714, 6.845, 9.396], [8.739, 6.096, 17.207], [2.766, 6.574, 12.272], [1.639, 9.424, 15.149], [2.4, 3.871, 14.67], [4.858, 4.641, 14.729], [8.236, 7.651, 15.699], [0.505, 5.35, 18.267], [3.282, 2.426, 10.818], [6.345, 0.351, 18.56], [0.631, 10.241, 12.465], [4.122, 9.952, 14.199], [10.151, 7.179, 18.027], [6.354, 6.426, 11.137]]}, "structure_after_r2SCAN": {"cell_angstrom": [10.5, 10.5, 28.0], "elements": "O O O O Si O O Si Si Si O O Si O O O O Si Si O O O O O Si Si O Si O O O O O Si Si Si O Si Si Si Si O O O O O O Si O O O O O O O O O O Si Si Si O O Si O O Si O O O Si O O O O O Hf O O Hf O O O O Hf O O O O O O O Hf O Hf O Hf O O Hf O O Hf Hf Hf Hf O Hf Hf O O Hf O O Hf O O O O O O Hf Hf O Hf O O O O O Hf Hf Hf O O Hf O Hf O O Hf O O O Mg O Mg O Mg O Ca O Ca O Ca O O O Mg Ca", "tags": "1011010000011000100100010110010101111111100011011001010111101110100100012111122221221221111122111222111211122112121221212111211212122222122112221111111111111111", "positions_angstrom": [[2.354, 5.435, 13.579], [8.428, 9.501, 7.339], [1.325, 2.696, 9.421], [4.038, 7.316, 15.296], [6.46, 1.243, 5.863], [8.845, 3.998, 15.331], [7.334, 5.438, 5.58], [0.918, 10.482, 6.377], [5.293, 10.36, 8.107], [8.407, 6.592, 6.038], [3.147, 2.494, 5.946], [10.588, 5.07, 10.18], [6.011, 9.066, 10.539], [2.041, 4.934, 5.916], [6.105, 4.55, 7.829], [6.341, 0.931, 7.455], [5.478, 10.379, 9.72], [0.314, 2.493, 8.19], [7.405, 8.448, 8.035], [1.963, 9.593, 10.07], [0.814, 1.424, 7.099], [8.409, 8.034, 5.208], [5.873, 8.886, 7.646], [4.872, 5.467, 9.747], [0.693, 5.272, 6.784], [4.455, 0.566, 13.234], [6.111, 0.808, 12.895], [3.574, 0.929, 5.991], [9.287, 2.164, 8.583], [5.042, 2.787, 9.659], [3.861, 0.274, 7.467], [3.634, 0.088, 11.866], [2.281, 0.068, 5.479], [0.557, 9.384, 9.239], [0.86, 5.457, 14.109], [3.637, 8.848, 15.296], [7.616, 5.071, 13.18], [0.848, 6.41, 9.611], [9.223, 1.488, 10.109], [8.795, 4.001, 13.749], [2.262, 9.615, 11.705], [7.872, 6.982, 7.53], [10.147, 10.115, 5.428], [5.003, 0.852, 5.193], [6.591, 8.959, 12.021], [10.529, 7.862, 9.615], [0.218, 3.897, 7.448], [7.072, 2.022, 12.264], [3.827, 1.942, 13.654], [9.927, 5.966, 6.013], [1.153, 6.205, 8.011], [4.873, 7.959, 10.429], [7.592, 0.254, 5.202], [2.451, 8.26, 12.52], [3.555, 4.084, 7.956], [7.76, 1.406, 10.884], [5.136, 5.767, 12.455], [6.009, 3.289, 12.296], [0.715, 3.608, 10.717], [6.264, 4.364, 6.198], [5.998, 4.683, 13.236], [9.975, 0.023, 9.791], [2.252, 6.553, 10.35], [4.898, 4.13, 8.87], [9.975, 2.584, 11.064], [6.743, 2.852, 5.748], [3.355, 4.049, 6.331], [1.936, 3.7, 11.677], [0.94, 9.397, 7.581], [4.732, 4.597, 5.642], [8.635, 9.6, 5.73], [7.334, 8.433, 9.66], [5.386, 8.973, 20.859], [8.287, 2.53, 13.207], [9.295, 7.226, 19.135], [6.426, 2.296, 17.654], [10.246, 3.82, 16.898], [8.155, 0.226, 22.618], [2.857, 8.971, 20.652], [1.615, 1.973, 22.241], [8.154, 7.229, 22.63], [6.644, 7.494, 14.831], [8.154, 3.722, 22.624], [5.711, 3.727, 22.667], [6.968, 9.284, 14.021], [5.711, 7.221, 22.67], [5.39, 1.975, 20.854], [6.386, 5.044, 17.536], [9.419, 0.214, 18.996], [8.939, 3.754, 18.86], [4.193, 9.399, 16.771], [8.889, 8.95, 13.988], [6.86, 1.974, 22.247], [10.633, 8.972, 20.861], [5.541, 0.539, 17.107], [1.766, -0.052, 18.206], [8.079, 1.82, 18.557], [5.713, 0.226, 22.67], [8.106, 5.482, 20.669], [6.858, 8.973, 22.25], [3.792, 3.677, 19.017], [4.185, 7.221, 19.044], [10.6, 0.362, 17.065], [1.609, 5.474, 22.243], [2.791, 1.826, 18.452], [3.131, 8.938, 18.517], [1.169, 2.304, 17.4], [4.272, 7.223, 21.138], [6.854, 5.474, 22.25], [3.984, 1.982, 16.848], [10.642, 0.262, 15.153], [9.519, 7.225, 21.152], [1.952, 7.486, 17.937], [8.104, 8.975, 20.665], [5.533, 6.282, 16.083], [5.389, 5.475, 20.85], [10.967, 3.727, 22.672], [9.242, 1.892, 16.978], [2.908, 7.227, 22.616], [6.645, -0.027, 15.593], [10.635, 5.477, 20.857], [2.856, 5.614, 18.461], [8.253, 8.904, 18.448], [4.203, 0.291, 18.986], [4.275, 3.725, 21.135], [9.713, 8.86, 17.058], [7.122, 7.459, 17.609], [2.861, 1.976, 20.652], [0.983, 4.472, 15.43], [2.908, 3.72, 22.61], [10.983, 9.202, 14.02], [4.276, 0.224, 21.136], [9.522, 3.726, 21.15], [10.968, 0.225, 22.67], [10.637, 1.977, 20.858], [1.613, 8.971, 22.242], [10.814, 6.976, 14.414], [9.525, 0.225, 21.147], [2.908, 0.221, 22.606], [3.867, 5.13, 16.803], [7.969, 5.654, 18.504], [2.858, 5.48, 20.657], [10.966, 7.222, 22.674], [8.11, 1.979, 20.663], [5.071, 3.628, 17.475], [10.177, 4.677, 13.192], [3.772, 6.926, 9.318], [9.306, 5.732, 17.055], [3.204, 6.462, 12.214], [2.098, 9.147, 15.232], [3.148, 3.707, 14.948], [5.526, 4.625, 14.788], [8.769, 7.013, 15.296], [1.04, 4.996, 18.125], [3.564, 2.418, 11.177], [6.939, -0.054, 18.421], [0.976, 10.3, 12.429], [4.53, 9.728, 14.182], [10.669, 6.972, 17.713], [6.56, 6.331, 10.863]]}, "run_times": ["melt and quench of 2 cells with the learned potential PET-MAD, 64 runs (160 atoms): 2,110 to 10,808 s each on 4 vCPUs (AMD EPYC, Intel Xeon).", "r²SCAN relaxation, 128 runs (160 atoms): 82 to 822 s each on 16 vCPUs (AMD EPYC, Intel Xeon).", "HSE06 single point, 4 runs (160 atoms): 378 to 899 s each on 16 vCPUs (AMD EPYC, Intel Xeon)."]}